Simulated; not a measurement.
{"formula": "Ta3Pt5", "space_group": "P4/mmm", "property": "optical response and colour of a metal", "method": {"name": "r²SCAN", "program": "dft", "known_error": "In our tests on 21 metals, its reflectance near 633 nm missed the measured one by 4 percentage points in the median, but by 19 to 28 in copper, TiN and AuAl₂, and in an earlier test by 38 in VN."}, "notes": ["The spectrum is that of independent particles, without local fields or spin–orbit coupling. The free electrons' damping isn't calculated, but taken as 0.1 eV. The transitions between bands are smeared by 0.1 eV, and their lifetimes, which would smooth peaks and dips, are left out.", "A reflectance is a flat surface's at normal incidence, and the colour is that of its mirror reflection in daylight. They and ε are means over polarisations. The film is free-standing and has that mean ε, and the sunlight is AM1.5G. The sphere is far smaller than the wavelength, and a value for a range is a mean over photon energy.", "The lowest plasmon is taken as the first energy at which ε₁ rises through zero with an ε₂ under 2, or under 5 if that zero is sharp. The strongest peak of energy loss can lie far higher. Over 8 eV ε₁ often grazes zero, so the plasmon can be many eV wide, and another zero could have counted. Its energy hasn't been tested against measurement."], "structure": {"cell": {"a": 3.405, "c": 11.296}, "sites": [["Ta", "1a", 0, 0, 0], ["Ta", "2h", 0.5, 0.5, 0.3636], ["Pt", "1b", 0, 0, 0.5], ["Pt", "2g", 0, 0, 0.2553], ["Pt", "2h", 0.5, 0.5, 0.1216]], "relaxed_in": "r²SCAN", "starting_structure": "a calculated one from the Alexandria database"}, "values": {"unscreened_plasma_energy_of_free_electrons_eV": 3.33, "least_unscreened_plasma_energy_over_polarisations_eV": 2.7, "polarisation_of_plasmon_and_onset": "across c", "lowest_plasmon_eV": 15.17, "interband_onset_eV": null, "reflectance_percent": {"450 nm": 49, "550 nm": 48, "633 nm": 45, "650 nm": 44}, "permittivity_at_633_nm": {"ε1": 17, "ε2": 14}, "interband_ε2": {"0.5 eV": 54, "0.75 eV": 29, "1 eV": 16, "1.25 eV": 14, "1.5 eV": 13, "2 eV": 14, "3 eV": 23, "5 eV": 14}, "colour_CIELAB": {"L*": 74, "a*": -1, "b*": -3, "C*": 3}, "sunlight_absorbed_by_an_opaque_piece_percent": 51, "daylight_through_a_10_nm_film_percent": 22, "width_of_hyperbolic_range_eV": 0.0, "absorption_of_a_small_sphere_in_water_um2_per_um3": {"400 to 700 nm": 6.5, "700 to 1350 nm": 5.4}, "mean_interband_ε2_from_800_to_2500_nm": 22}, "ground_state": {"method": "r²SCAN", "program": "dft", "energy_above_hull_meV_per_atom": 64, "magnetic_order": "none"}, "notes_on_the_results": {"notes": ["The free electrons' plasma energy is 3.33 eV (3.6 across c and 2.7 along c). The plasmon is given for light polarised across c, where the crystal conducts best. That polarisation's ε₁ first rises through zero at 1.12 eV, but with an ε₂ of 15 that is too damped to count as a plasmon. The lowest zero that is sharp, or has little loss, is the plasmon at 15.17 eV.", "Up to 8 eV, the mean ε₂ of the transitions between bands has a local peak of 28 at 3.8 eV. For light polarised across c, the ε₂ of the transitions between bands is already over 1 at 0.3 eV, the lowest energy that is looked at, so no onset is given. A clear window, in which it stays under 1 just above the plasmon, is looked for only where the plasmon lies under 5 eV.", "At 633 nm, depending on the polarisation, it reflects 42% across c and 50% along c, a contrast of 8 points.", "Between 0.5 and 5 eV, a small sphere of it in water absorbs with its most prominent peak at 1.15 eV, where its cross-section for each volume is 6.0 μm² per μm³ and ε is 1.2 + 15i for the polarisation that absorbs most. By 5 eV that cross-section has risen further, to 37. The sphere's plasmon needs ε₁ near −3.5 and a small ε₂.", "From 3.49 eV to 4.11 eV, ε₁ is negative for one polarisation and positive for another, and that is the widest of several such stretches. But to count as hyperbolic it has to be larger in size than ε₂ in both, and no such range is 0.05 eV wide. Within that stretch it comes nearest at 3.92 eV, where ε is 3.6 + 28i across c and −3.7 + 27i along c."]}, "run_times": {"this_property": ["r²SCAN single point with independent-particle optics (8 atoms, 486 k-points, 146 bands, k·p interpolation between the k-points): 89 s on 4 vCPUs (AMD EPYC)."]}}